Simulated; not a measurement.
{"formula": "LiEu2Fe2N3", "space_group": "C2/c", "property": "magnetic ground state among collinear orders", "method": {"name": "r²SCAN", "program": "dft", "known_error": "On metals of V to Ni other than oxides and halides in our tests, it told rightly whether a magnet has a net moment or is an antiferromagnet in 82 of 96, made strong magnets' net moments 14% too large on average, and gave moments to 13 of 22 that have no magnetic order. Its competing phases and elements may have used any of our builds. Put on one zero, their energies agreed within 0.13 meV per atom in nine of ten, but about one magnetic run in fifty ended in another state."}, "notes": ["The moments are spins alone, and a site's is that within a sphere whose radius is about 0.4 of its atom's shortest bond.", "A label such as N1 counts that element's sites, in the structure's order.", "The polarisation is averaged over about 0.1 eV.", "r²SCAN can make the volume of a compound of divalent Eu 5% too small. It also binds trivalent Eu too weakly, by about 0.6 eV for each Eu atom beyond its usual error, in our test against measurement.", "r²SCAN can give a metal moments that are too large, or that the real one lacks, and can choose the wrong order."], "caution": "Some of these results are doubtful; see the notes after them.", "structure": {"cell": {"a": 6.435, "b": 11.075, "c": 6.419, "beta": 93.31}, "sites": [["Li", "4e", 0, 0.1871, 0.25], ["Eu", "8f", 0.2436, 0.0672, 0.9041], ["Fe", "8f", 0.1277, 0.2972, 0.6069], ["N", "4e", 0, 0.5794, 0.25], ["N", "8f", 0.1388, 0.1343, 0.523]], "relaxed_in": "r²SCAN", "starting_structure": "a guess, made by putting other elements into another crystal's structure, and relaxing or resizing it with learned potentials"}, "values": {"magnetic_order": "ferrimagnetic", "kind_of_order_is_decided_in_this_method": false, "net_moment_μB_per_formula_unit": 14.0, "magnetisation_T": 1.43, "site_moments_μB": {"Eu": 6.56, "Fe": [2.36, -2.3], "N1": -0.06, "N2": [-0.01, -0.08]}, "spin_polarisation_at_fermi_level_percent": 100, "whole_band_gap_of_the_insulating_spin_eV": 0.92, "list_of_orders": [{"order": "the ground state's order (spins opposed in all of the Fe–Fe pairs at 2.39 Å, none at 4.53 Å, all at 4.95 Å, none of the Eu–Eu pairs at 3.61 Å and half of the Eu–Fe pairs at 3.24 Å)", "energy_meV_per_magnetic_atom": -207}, {"order": "spins opposed in all of the Fe–Fe pairs at 2.39 Å, none at 4.53 Å, none at 4.95 Å, all of the Eu–Eu pairs at 3.61 Å and all of the Eu–Fe pairs at 3.24 Å", "energy_meV_per_magnetic_atom": -205}, {"order": "spins opposed in all of the Fe–Fe pairs at 2.39 Å, none at 4.53 Å, all at 4.95 Å, all of the Eu–Eu pairs at 3.61 Å and all of the Eu–Fe pairs at 3.24 Å", "energy_meV_per_magnetic_atom": -194}, {"order": "Eu opposed to Fe (spins opposed in none of the Fe–Fe pairs at 2.39 Å, none at 4.53 Å, none at 4.95 Å, none of the Eu–Eu pairs at 3.61 Å and all of the Eu–Fe pairs at 3.24 Å) (1.6 μB on Fe)", "energy_meV_per_magnetic_atom": -77}, {"order": "parallel spins (1.6 μB on Fe)", "energy_meV_per_magnetic_atom": 0}]}, "ground_state": {"method": "r²SCAN", "program": "dft", "energy_above_hull_meV_per_atom": 0}, "notes_on_the_results": {"notes": ["By their coarse meshes of k-points, the list's energies can be several meV off.", "The magnetic order is undecided, since the lowest states are too close to rank with confidence. One of them has opposed spins and no net moment, and the values are for another. Fe spins are opposed in all of the Fe–Fe pairs at 2.39 Å and in all at 2.54 Å.", "This is the lowest state found from 72 collinear starts. The list's distances and energies, per Eu or Fe atom, are from rougher runs with fewer k-points, on one structure close to the final one. With the two compared states relaxed and with the full k-points, this state lies 195 meV per Eu or Fe atom below parallel spins. The list leaves out further states, from −193 up.", "In its magnetic order, a distortion shifts atoms by up to 0.02 Å, which is averaged out in the structure that is given.", "It is a half-metal, with its gap in the minority spin. r²SCAN puts europium's filled 4f states too high, which often closes a gap, and then makes its magnetic order and spin polarisation unreliable. In that functional the crystal's electrons nearly fill whole bands, so the real one may well be a semiconductor."]}}